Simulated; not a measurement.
{"formula": "SrCu2(TeO3)2Cl2", "space_group": "P2_1", "property": "magnetic ground state among collinear orders", "method": {"name": "r²SCAN+U (U = 3 eV on Cu)", "program": "dft", "known_error": "It can choose the wrong order, or give one to a crystal that really has none, and on three antiferromagnets of divalent Cu in our tests, r²SCAN with a U made the strongest coupling 1.3 to 1.9 times the measured one. Its competing phases and elements may have used one too. Put on one zero, their energies agreed within 0.13 meV per atom in nine of ten, but about one magnetic run in fifty ended in another state."}, "notes": ["The moments are spins alone, and a site's is that within a sphere whose radius is about 0.4 of its atom's shortest bond.", "A label such as Cu1 counts that element's sites, in the structure's order.", "The values with spin–orbit coupling rest on a further run, with no atom moved and the spins started along c. All the others leave it out.", "In our tests on ten oxides and oxychlorides of divalent Cu, the gap in r²SCAN with a U missed measured ones by 0.4 eV on average, and was from 1.0 too narrow to 0.4 too wide."], "caution": "Some of these results are doubtful; see the notes after them.", "structure": {"cell": {"a": 7.235, "b": 7.301, "c": 8.277, "beta": 96.76}, "sites": [["Sr", "2a", 0.126, 0, 0.0626], ["Cu", "2a", 0.318, 0.9883, 0.585], ["Cu", "2a", 0.3604, 0.5044, 0.0879], ["Te", "2a", 0.1306, 0.639, 0.3845], ["Te", "2a", 0.3532, 0.3652, 0.7678], ["Cl", "2a", 0.1018, 0.7539, 0.7674], ["Cl", "2a", 0.4477, 0.2699, 0.3759], ["O", "2a", 0.1281, 0.1748, 0.6236], ["O", "2a", 0.1417, 0.6235, 0.1581], ["O", "2a", 0.1922, 0.889, 0.386], ["O", "2a", 0.2018, 0.3385, 0.9405], ["O", "2a", 0.46, 0.1266, 0.7573], ["O", "2a", 0.4613, 0.9434, 0.0635]], "relaxed_in": "r²SCAN+U (U = 3 eV on Cu)", "starting_structure": "a calculated one from the Materials Project"}, "values": {"magnetic_order": "ferrimagnetic", "kind_of_order_is_decided_in_this_method": true, "net_moment_μB_per_formula_unit": 0.0, "site_moments_μB": {"Cu1": 0.69, "Cu2": -0.69, "Cl2": 0.06, "O1": 0.05, "O2": -0.05, "O3": 0.07, "O4": -0.08, "O6": -0.06}, "with_spin_orbit": {"sizes_of_spin_moments_μB": {"Cu": 0.69}}, "without_it_on_the_same_k_points": {"sizes_of_spin_moments_μB": {"Cu": 0.69}}, "list_of_orders": [{"order": "spins opposed in all of the Cu1–Cu2 pairs at 3.34 Å, none of the Cu2–Cu2 pairs at 4.50 Å, none of the Cu1–Cu1 pairs at 4.82 Å, all of the Cu1–Cu2 pairs at 5.62 Å and none at 5.87 Å", "energy_meV_per_magnetic_atom": -11.6}, {"order": "the ground state's order (spins opposed in all of the Cu1–Cu2 pairs at 3.34 Å, none of the Cu2–Cu2 pairs at 4.50 Å, none of the Cu1–Cu1 pairs at 4.82 Å, all of the Cu1–Cu2 pairs at 5.62 Å and all at 5.87 Å)", "energy_meV_per_magnetic_atom": -11.1}, {"order": "spins opposed in all of the Cu1–Cu2 pairs at 3.34 Å, none of the Cu2–Cu2 pairs at 4.50 Å, all of the Cu1–Cu1 pairs at 4.82 Å, none of the Cu1–Cu2 pairs at 5.62 Å and all at 5.87 Å", "energy_meV_per_magnetic_atom": -10.6}, {"order": "parallel spins", "energy_meV_per_magnetic_atom": 0}]}, "ground_state": {"method": "r²SCAN+U", "program": "dft", "energy_above_hull_meV_per_atom": 0}, "notes_on_the_results": {"notes": ["By their coarse meshes of k-points, the list's energies can be several meV off.", "Its opposed Cu moments are equal, as in an antiferromagnet, and it counts as ferrimagnetic only because no symmetry relates their sites. Spins are opposed in all of the Cu1–Cu2 pairs at 3.36 Å and in none of the Cu2–Cu2 pairs at 4.50 Å. The pairs that Cl bridges at over 140° are Cu–Cl–Cu at 5.61 Å (147°), all opposed.", "No state is clearly lower than this one, of those found from 19 collinear starts. The list's distances and energies, per Cu, are from rougher runs with fewer k-points, on the structure relaxed from parallel spins. With the two compared states relaxed and with the full k-points, this state lies 11.6 meV per Cu below parallel spins. The list leaves out further states, from −10.2 up.", "The electrons with a U may settle in several states, and this is the lowest that a search found in this cell."]}}